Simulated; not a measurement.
{"formula": "Ag2ZnGeTe4", "space_group": "I-4", "property": "Seebeck coefficient against doping and temperature", "of": {"carriers": "electrons"}, "method": {"name": "Boltzmann equation at a constant relaxation time, on r²SCAN's bands with spin–orbit coupling and without rVV10", "program": "The DFT code and BoltzTraP2 26.3.1", "known_error": "In our tests on 18 doped crystals with gaps under 1 eV in r²SCAN, it missed 76 measured coefficients by 24 μV/K in the median, and nine in ten by under 100."}, "notes": ["BoltzTraP2 interpolated the bands from 219 k-points that symmetry leaves distinct, and misses further points near the edges by about 2 meV.", "The undoped values hang on the gap, and the coefficient above all on the assumption that electrons and holes have the same relaxation time. At 300 K they hold only for a perfect crystal, since a real one's defects can outnumber so few carriers.", "Each mass is that of one parabolic band with as many electrons and the same conductivity or Seebeck coefficient. Those are of the electrons alone, and count the undoped crystal's own among them.", "The values without an axis are for grains of all orientations side by side.", "While one sign of carrier conducts, the coefficient depends on how the relaxation time changes with energy, and not on its length. The second set of values has scattering in proportion to the density of states, which in doped crystals missed measurements by more, nearly always falling short, and sometimes had the wrong sign.", "The highest power factor is sought among the dopings of 10¹⁷ to 10²¹ per cm³ that give the coefficient the carriers' own sign, and leave the Fermi level within 0.5 eV of the gap.", "Doping only moves the Fermi level in the static crystal's bands, which is crude at 10²¹ per cm³. Phonon drag and polarons are left out, and whether the crystal can be so doped or so heated isn't calculated.", "The remaining notes are on the crystal's structure and ground state.", "The ground state's two gaps alone don't show whether spin–orbit coupling has inverted the bands.", "r²SCAN+rVV10 puts Cu's and Ag's filled d levels too high, so such a compound's gap is typically 0.6 to 1.1 eV too narrow, and can close.", "With spin–orbit coupling a gap in r²SCAN+rVV10 is usually too narrow, unless the bands are inverted, so it needn't be nearer the real one than the gap without."], "caution": "Some of these results are doubtful; see the notes after them.", "values": {"net_doping_per_cm3": [1e+18, 1e+19, 1e+20, 1e+21], "seebeck_coefficient_microvolt_per_K": {"300 K": [-301, -179, -73, -30], "600 K": [-236, -284, -139, -56], "900 K": [-57, -195, -192, -76]}, "seebeck_coefficient_with_scattering_by_density_of_states_microvolt_per_K": {"300 K": [-125, 13, -16, 14], "600 K": [-201, -100, -18, 28], "900 K": [-111, -125, -45, 27]}, "seebeck_coefficient_by_axis_microvolt_per_K": {"a": {"300 K": [-309, -184, -77, -35], "600 K": [-258, -293, -147, -63], "900 K": [-82, -215, -203, -84]}, "c": {"300 K": [-287, -168, -65, -7], "600 K": [-194, -264, -120, -23], "900 K": [-3, -146, -162, -40]}}, "conductivity_over_relaxation_time_1e18_per_ohm_m_s": {"300 K": [0.18, 1.3, 8.3, 34], "600 K": [0.2, 0.94, 7.1, 33], "900 K": [0.89, 1.1, 5.7, 29]}, "conductivity_over_relaxation_time_by_axis_1e18_per_ohm_m_s": {"a": {"300 K": [0.17, 1.3, 8.7, 43], "600 K": [0.2, 0.97, 7.6, 40], "900 K": [0.91, 1.2, 6.3, 36]}, "c": {"300 K": [0.19, 1.3, 7.5, 18], "600 K": [0.2, 0.89, 6.1, 18], "900 K": [0.84, 1.0, 4.6, 16]}}, "undoped_seebeck_coefficient_microvolt_per_K": {"300 K": -230, "600 K": -93, "900 K": -36}, "undoped_seebeck_coefficient_with_scattering_by_density_of_states_microvolt_per_K": {"300 K": -426, "600 K": -190, "900 K": -106}, "undoped_seebeck_coefficient_by_axis_microvolt_per_K": {"a": {"300 K": -301, "600 K": -118, "900 K": -61}, "c": {"300 K": -128, "600 K": -46, "900 K": 18}}, "undoped_conductivity_over_relaxation_time_1e18_per_ohm_m_s": {"300 K": 0.0033, "600 K": 0.17, "900 K": 0.88}, "undoped_conductivity_over_relaxation_time_by_axis_1e18_per_ohm_m_s": {"a": {"300 K": 0.003, "600 K": 0.17, "900 K": 0.9}, "c": {"300 K": 0.0041, "600 K": 0.18, "900 K": 0.84}}, "undoped_carriers_of_each_sign_per_cm3": {"300 K": 1.2e+16, "600 K": 1e+18, "900 K": 7.3e+18}, "fermi_level_above_the_conduction_band_bottom_eV": {"300 K": [0.0, 0.07, 0.19, 0.43], "600 K": [-0.09, 0.01, 0.16, 0.41], "900 K": [-0.11, -0.06, 0.11, 0.38]}, "conductivity_mass_in_electron_masses": {"300 K": [0.16, 0.22, 0.34, 0.82], "600 K": [0.29, 0.3, 0.4, 0.87], "900 K": [0.42, 0.42, 0.5, 0.96]}, "seebeck_mass_in_electron_masses": {"300 K": [0.22, 0.37, 0.55, 1.0], "600 K": [0.44, 0.47, 0.59, 0.95], "900 K": [0.59, 0.6, 0.67, 0.88]}, "highest_power_factor_over_relaxation_time_1e10_W_per_m_K2_s": {"300 K": 5.0, "600 K": 14, "900 K": 23}, "doping_at_that_power_factor_per_cm3": {"300 K": 4e+19, "600 K": 1e+20, "900 K": 2e+20}, "seebeck_coefficient_at_that_power_factor_microvolt_per_K": {"300 K": -116, "600 K": -131, "900 K": -142}, "gap_of_these_bands_eV": 0.27}, "structure": {"cell": {"a": 6.319, "c": 12.005}, "sites": [["Ag", "2a", 0, 0, 0], ["Ag", "2c", 0, 0.5, 0.25], ["Zn", "2b", 0, 0, 0.5], ["Ge", "2d", 0, 0.5, 0.75], ["Te", "8g", 0.2305, 0.2534, 0.6242]], "relaxed_in": "r²SCAN+rVV10", "starting_structure": "a calculated one, made by putting other elements into a structure from the Materials Project or the Crystallography Open Database and relaxing it with the learned potential PET-OMat"}, "ground_state": {"method": "r²SCAN+rVV10", "program": "dft", "energy_above_hull_meV_per_atom": 0, "magnetic_order": "none"}, "notes_on_the_results": {"notes": ["The undoped crystal's own electrons and holes change the coefficient by 10 μV/K or more up to 10¹⁸ per cm³ at 600 K and up to 10¹⁹ at 900 K, and the second set's often at heavier doping and lower temperature too. Those values hang on the gap, and on giving electrons and holes the same relaxation time. r²SCAN usually makes a gap too narrow. HSE06 gives these bands a gap of 0.72 eV.", "The bands have a gap of 0.27 eV, against a gap of 0.44 eV without spin–orbit coupling.", "Within 0.3 eV of their bottom, the conduction bands have minima at Γ (one valley) and at the zone-boundary point k = (0.5, 0.5, 0) (2 valleys, 0.07 eV higher). Here k is in the reciprocal axes of the conventional cell. Valleys with a barrier of under 15 meV between them count as one."]}, "run_times": {"this_property": ["r²SCAN single point, 2 runs (8 atoms): 8 s (36 k-points) and 25 s (147 k-points) on 4 vCPUs.", "r²SCAN single point with band energies, 2 runs (8 atoms, 5×5×5 k-mesh): 22 s (bands at 3 k-points) and 51 s (bands at 80 k-points) on 4 vCPUs (Intel Xeon).", "r²SCAN+SOC single point with band energies, 4 runs (8 atoms, 75 k-points): from 20 s (bands at 26 k-points) to 52 s (bands at 108 k-points) on 16 vCPUs (AMD EPYC), summing to 2.3 min.", "BoltzTraP2, band interpolation and Boltzmann transport (8 atoms, 8 bands, 219 irreducible k-points): 6 s on 4 vCPUs (AMD EPYC).", "BoltzTraP2, band interpolation and search for valleys (8 atoms, 8 bands, 219 irreducible k-points): 5 s on 4 vCPUs (AMD EPYC).", "Together these used 44 vCPU-minutes."]}}